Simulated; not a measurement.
{"formula": "Y2Rh4SnGe3", "space_group": "P-4m2", "property": "relaxed structure and formation energy", "method": {"name": "r²SCAN", "program": "dft", "known_error": "On alloys and other crystals with few anions or none in our tests, it missed measured formation enthalpies by 0.05 eV per atom and volumes by 1.5% on average. Its competing phases and elements may have used any of our builds. Put on one zero, their energies agreed within 0.13 meV per atom in nine of ten, but about one magnetic run in fifty ended in another state."}, "notes": ["A learned potential took the relaxation's first steps, and DFT finished it. No distortion of lower symmetry was looked for, except any that an order of spins or orbitals brings, so the crystal may be unstable against one.", "The values with spin–orbit coupling rest on a further run, with no atom moved. All the others leave it out.", "The hull is built from a list of measured and predicted phases of these elements, in the same method. Most of those were relaxed by a learned potential and then loosely by DFT, which in a few left the potential's cell as it was.", "In our tests the cohesive energies of 22 transition metals missed by 0.4 eV per atom on average, and a compound carries its elements' errors in proportion.", "The states at the Fermi level are averaged over about 0.1 eV.", "A label such as Rh1 counts that element's sites, in the structure's order.", "The formation energy is relative to hcp Y (ferromagnetic in r²SCAN, unlike the real metal; the moments lower that metal by about 40 meV per Y atom), fcc Rh, grey Sn and diamond Ge.", "Our list of phases has no other structure of this formula, so none was compared.", "r²SCAN puts grey tin, the reference for Sn, about 0.1 eV per atom too far below white tin, the metal (against the real difference in Mehl et al., arXiv:2010.07168). So a metal's formation energy can be about 0.1 eV too high for each Sn atom, as our fit to measured intermetallics also finds, with a wide scatter. That changes its energy above the hull only where elemental Sn is a competing phase."], "structure": {"cell": {"a": 4.178, "c": 10.45}, "sites": [["Y", "2g", 0, 0.5, 0.2436], ["Rh", "1a", 0, 0, 0], ["Rh", "1b", 0.5, 0.5, 0], ["Rh", "2g", 0, 0.5, 0.6453], ["Sn", "1c", 0.5, 0.5, 0.5], ["Ge", "1d", 0, 0, 0.5], ["Ge", "2g", 0, 0.5, 0.8742]], "relaxed_in": "r²SCAN", "before_relaxation": {"source": "a calculated one from the Alexandria database", "space_group": "P-4m2", "cell": {"a": 4.214, "c": 10.508}, "sites": [["Y", "2g", 0, 0.5, 0.2429], ["Rh", "1a", 0, 0, 0], ["Rh", "1b", 0.5, 0.5, 0], ["Rh", "2g", 0, 0.5, 0.6447], ["Sn", "1c", 0.5, 0.5, 0.5], ["Ge", "1d", 0, 0, 0.5], ["Ge", "2g", 0, 0.5, 0.8736]]}}, "values": {"formation_energy_eV_per_atom": -0.861, "energy_above_hull_meV_per_atom": 55, "cohesive_energy_eV_per_atom": 5.35, "band_gap_eV": 0.0, "states_at_fermi_level_per_eV_per_atom": 0.5, "unenhanced_sommerfeld_coefficient_mJ_per_K2_per_mol_of_atoms": 1.17, "density_g_per_cm3": 8.43, "volume_Å3_per_atom": 18.24, "magnetic_order": "none", "formation_energy_with_spin_orbit_eV_per_atom": -0.859, "band_gap_with_spin_orbit_eV": 0.0, "states_at_fermi_level_with_spin_orbit_per_eV_per_atom": 0.5, "dimensions_of_bonding": 3, "is_polar": false, "nearest_neighbours_Å": {"Rh–Ge": 2.39, "Rh–Sn": 2.58, "Y–Rh": 3.17}, "neighbours": {"Y": "8 Rh (4 at 3.17 and 4 at 3.29 Å), 6 Ge (4 at 3.20 and 2 at 3.40 Å) and 2 Sn at 3.40 Å [1 more Ge at 3.86 Å]", "Rh1 and Rh2": "4 Ge at 2.47 Å, 4 Rh at 2.95 Å and 4 Y at 3.29 Å", "Rh3": "3 Ge (1 at 2.39 and 2 at 2.58 Å), 2 Sn at 2.58 Å and 4 Y at 3.17 Å", "Sn": "4 Rh at 2.58 Å, 4 Ge at 2.95 Å and 4 Y at 3.40 Å [distorted cuboctahedron]", "Ge1": "4 Rh at 2.58 Å, 4 Sn at 2.95 Å and 4 Y at 3.40 Å [distorted cuboctahedron]", "Ge2": "5 Rh (1 at 2.39 and 4 at 2.47 Å) and 4 Y at 3.20 Å"}, "shortest_distances_of_other_pairs_Å": {"Ge–Ge": 3.95}, "lowest_mixture_of_other_formulas": [{"formula": "Y4Rh7Ge6", "space_group": "Im-3m", "share_of_atoms": 0.567, "formation_energy_eV_per_atom": -1.001, "structure_is_by_analogy": true}, {"formula": "YRh2Ge2", "space_group": "I4/mmm", "share_of_atoms": 0.25, "formation_energy_eV_per_atom": -0.955, "structure_is_from": "the Materials Project"}, {"formula": "YRh4Sn6", "space_group": "I-42m", "share_of_atoms": 0.183, "formation_energy_eV_per_atom": -0.599, "structure_is_from": "OQMD"}], "energy_above_that_mixture_meV_per_atom": 55}, "notes_on_the_results": {"notes": ["No lower state came from starting with parallel or opposed spins."]}, "run_times": {"relaxation_and_ground_state": ["The learned potential PET-MAD, first guess at the structure, which DFT may not use (10 atoms): 12 s on 4 vCPUs (AMD EPYC).", "r²SCAN single point, 11 runs (10 atoms): from 18 s (196 k-points, light settings) to 42 s (196 k-points, spin-polarised, light settings) on 4 vCPUs (Intel Xeon), summing to 5.8 min.", "r²SCAN single point, 2 runs (20 atoms, spin-polarised, light settings): 29 s (98 k-points) and 57 s (128 k-points) on 16 vCPUs (Intel Xeon).", "r²SCAN relaxation (10 atoms, 200 k-points, 6 steps): 50 s on 4 vCPUs (Intel Xeon).", "r²SCAN single point with band energies (10 atoms, 256 k-points, bands at 126 k-points): 19 s on 16 vCPUs (Intel Xeon).", "r²SCAN single point with density of states (10 atoms, 147 k-points, 1,176-point k-mesh for the density of states): 47 s on 4 vCPUs (Intel Xeon).", "r²SCAN+SOC single point with density of states (10 atoms, 147 k-points, 1,176-point k-mesh for the density of states): 41 s on 16 vCPUs (Intel Xeon).", "Together these used 70 vCPU-minutes."]}}